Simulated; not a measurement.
{"formula": "Rb2MgPu3O12", "space_group": "P-1", "property": "magnetic ordering temperature, exchange couplings and magnons", "method": {"name": "r²SCAN+U (U = 1 eV on Pu) fit to collinear orders' energies, with a classical Monte Carlo", "program": "The DFT code and UppASD 6.0.2", "known_error": "Our tests had too few crystals with such spins to give its error."}, "notes": ["These values belong to the calculated collinear order, which may well not be the real one, and another order would have others.", "The couplings are from the energies of collinear orders, with the relaxed crystal held. 26 runs were made, in cells of up to 36 atoms. The k-meshes have 18 to 36 points.", "The Curie–Weiss temperature is much rougher than an ordering temperature, and can have the wrong sign where couplings compete.", "With a U the couplings and magnons may still be too strong. Classical spins order too low, which can hide that in the temperature.", "An element's sites are numbered as they come in the structure.", "The remaining notes are on the crystal's structure and ground state.", "With spin–orbit coupling a gap in r²SCAN+U is usually too narrow, so it needn't be nearer the real one than the gap without.", "r²SCAN+U can choose the wrong magnetic order, or give one to a crystal that really has none.", "With a U, an order of the f orbitals can distort a crystal far more than it really does."], "caution": "The crystal's structure or ground state is in some doubt; see the notes after the results.", "values": {"curie_temperature_K": null}, "structure": {"cell": {"a": 7.276, "b": 7.345, "c": 7.368, "alpha": 64.94, "beta": 64.62, "gamma": 64.95}, "sites": [["Rb", "2i", 0.3666, 0.3842, 0.3569], ["Mg", "1a", 0, 0, 0], ["Pu", "1b", 0, 0, 0.5], ["Pu", "1c", 0, 0.5, 0], ["Pu", "1d", 0.5, 0, 0], ["O", "2i", 0.0444, 0.0733, 0.6853], ["O", "2i", 0.055, 0.6625, 0.6954], ["O", "2i", 0.07, 0.6851, 0.0511], ["O", "2i", 0.302, 0.9363, 0.3528], ["O", "2i", 0.3212, 0.9484, 0.9248], ["O", "2i", 0.3316, 0.3183, 0.9347]], "relaxed_in": "r²SCAN+U (U = 1 eV on Pu)", "starting_structure": "a calculated one from the Alexandria database"}, "ground_state": {"method": "r²SCAN+U", "program": "dft", "energy_above_hull_meV_per_atom": 69, "magnetic_order": "ferrimagnetic", "kind_of_order_is_decided_in_this_method": false}, "notes_on_the_results": {"notes": ["Because of the f moments of Pu, none of the figures below is given as a value.", "They are fitted to E = −Σ J e·e over pairs of unit vectors, so a positive J favours parallel spins. There are 7 couplings, out to 6.8 Å, which take in those of longer bonds. Of the couplings, 4 are too small to tell from none, and taken as none. The fit misses the energies by 0.23 meV per spin, where those energies span 12 meV per spin. So large a misfit could hide weak couplings that matter, so the results are rough. The spins are Pu3 2.0, Pu2 1.0 and Pu1 1.0 μB, by the orders' net moments. Spin–orbit coupling is left out, and the functional describes the f moments of Pu badly, so what follows may be far from the truth.", "The chief couplings in meV, each with the first atom's number of such neighbours and how their spins lie: Pu3–Pu1 −0.76 (2 at 3.91 Å, opposed); Pu3–Pu2 +6.62 (2 at 3.93 Å, parallel); Pu2–Pu1 −2.58 (2 at 3.95 Å, opposed).", "All of one atom's couplings add up to: Pu3 +14.8, Pu2 +18.4, Pu1 +6.68 meV. In such a sum each counts as positive where it favours this order. In the model, parallel spins lie 4.5 meV per spin above this order, with the structure held.", "In the model this order is stable against every small turn, so no spiral, canting or other order lies lower.", "In a classical Monte Carlo (UppASD) it orders at 17 K, against 57 K in mean field. In one direction its order has next to no stiffness, since its layers or chains are hardly coupled or since couplings cancel, and a lone layer or chain of such spins never quite orders. So the Monte Carlo's figure is only an estimate: the temperature at which the order spreads across the finite sample that was simulated, or across one of its layers. Whether and where the real crystal orders would depend on its anisotropy and on quantum fluctuations, which are left out. The Curie–Weiss temperature is +24 K for these classical spins. In a ferrimagnet the Curie–Weiss temperature describes only the susceptibility far above the transition, and says little about the transition itself.", "Magnons, by UppASD's linear spin-wave theory without anisotropy: their band is 47 meV wide, and some spins twist almost freely, at least in one direction, so no stiffness is given for the long waves.", "With the same couplings, quantum spins that all had one S would have mean-field and Curie–Weiss temperatures (S + 1)/S times as large as these classical ones. But the model's moments differ in size, and if the real spins do too, no such factor holds.", "The remaining notes are on the crystal's structure and ground state.", "The crystal's relaxation began in space group R-3m with 18 atoms in the primitive cell, and didn't keep that symmetry.", "The ground state's moments on plutonium are the spins alone, without the orbital moments that spin–orbit coupling brings. The real moments on plutonium, and their order, may be quite different, or they may vanish.", "The magnetic order is undecided, since the lowest states are too close to rank with confidence."]}, "run_times": {"this_property": ["r²SCAN+U single point, 26 runs (spin-polarised): from 22 s (18 atoms, 36 k-points) to 3.5 min (36 atoms, 18 k-points) on 16 vCPUs, summing to 43 min.", "UppASD, classical Heisenberg Monte Carlo temperature scan with the model's ground state and spin waves (3 spins and 6 couplings per cell, supercells of some thousands of spins): 77 s on 16 vCPUs (AMD EPYC).", "Together these used 12 vCPU-hours."]}}